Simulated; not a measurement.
{"property": "formation energy and charge levels of a defect in a 2D semiconductor or insulator", "host": "monolayer MoTe₂ (2H)", "formula": "MoTe2", "defect": "Cu on a site of Te", "symbol": "Cu_Te", "series": ["Atoms on a site of Te, in monolayer MoTe₂, with what is put in changing", "Monolayers with Cu on the site of an anion, with the host changing"], "method": "Plane-wave PAW DFT in our DFT code, on a free-standing monolayer that repeats only in its plane, with no symmetry and no vibrations. r²SCAN+rVV10 made 88 rough relaxations in a cell of 36 sites at one k-point, from different sites, remade bonds, random moves and net spins, and from the lowest neutral shapes among 120 relaxations in the learned potential PET-MAD and in another. r²SCAN+rVV10 relaxed the lowest few at each charge in the main cell of 108 sites at Γ, and HSE06, which has no dispersion here, relaxed the lowest few of those, and each charge's shape at the next. r²SCAN+rVV10 also tried HSE06's lowest. rev-vdW-DF2 relaxed only r²SCAN+rVV10's lowest, or failing that HSE06's. Each of these three functionals has its own lattice, which is held. Forces were brought under 0.025 eV/Å. The charges from −2 to +2 were tried. The screened hybrid is a single point on HSE06's structure. It is r²SCAN with a share of exact exchange that follows the sheet's calculated screening, from 5% at short range to 100% at long range. Spin–orbit coupling is only in the values that name it, which are single points with any moment along the normal. Each listed charge's lowest state in the main cell was tested by our DFT code's search for lower electronic states. A charged cell is corrected to a lone defect by our own form of the dielectric-slab correction (after Komsa and others, Phys. Rev. X 4, 031044), with r²SCAN+rVV10's static polarisabilities and the far atoms' potentials.", "lab_check_and_known_error": "This kind missed its lab check for levels, sites and ionisation energies, and passed it for the type of doping. The levels were measured by tunnelling in Mo and W dichalcogenides on substrates, while these sheets are free, and are themselves uncertain by 0.1 to 0.35 eV. With spin–orbit shifts added, HSE06's one-electron levels missed 21 measured depths by 0.30 eV on average (14% of the gap, against a mark of 10%), mostly by being shallower, and ordered 87% of clearly different pairs rightly. Its charge transition levels missed 12 by 0.29 eV (15%), the screened hybrid's by 0.27 (14%), and both ordered only 55% rightly. HSE06 had the measured type of doping in 24 of 26 cases, and the site, shape or spin in 10 of 14, some of them measured on thicker crystals, and two hosts' ionisation energies missed by 3% on average. Before doubtful measurements were set aside those were 25 of 29, 10 of 15 and, for three hosts, 6%. No formation energy was checked against a measurement. In r²SCAN+rVV10, and mostly in Mo and W dichalcogenides, a cell about twice as large moved formation energies and levels by 0.02 eV on average (under 1% of the mean energy or gap), though a shallow carrier's can move by 0.2. In that functional VASP repeated 49 formation energies to 0.02 eV on average (0.7% of their mean size), and 99 levels to under 0.01 eV (0.3% of the gap). In 59 cases from across this kind, a search with three times the starts found an HSE06 state that was over 0.1 eV lower (4% of a typical gap) at 10 of 195 charges, by up to 0.85 eV, though at none in a Mo or W dichalcogenide.", "definitions": "A defect counts as named while its guests stay near their sites and no other atom leaves its own by most of a bond. Other defects of the same atoms, such as swaps, weren't searched in full. Charge transition levels are thermodynamic, between the lowest shapes and spins found at each charge, and include the weakly screened energy of charging a sheet in vacuum. Of the band gaps, only the screened hybrid's and G₀W₀'s have that energy too, so a level just beyond another method's edge (a negative depth) can be inside a free sheet's gap. The screened hybrid's depths can be a few tenths of an eV too large, as its gap is mostly wider than G₀W₀'s and lacks spin–orbit coupling. A substrate or a dielectric would narrow the gap, and make donors and acceptors shallower. A carrier spreads over the cell if its mean weight on the outer half of the atoms is over 60% of that on all. A charge that is only such a carrier isn't counted, and a method that doesn't hold a charge has no value for its levels. A defect that is positive at mid-gap acts as a donor, and one that is negative as an acceptor, while a neutral one may still be a deep trap. There two charges are given where a level lies within 0.1 eV, and a neutral defect's spread carrier counts as given up. The screening length is 2π times the in-plane polarisability. One-electron levels are Kohn–Sham eigenvalues above that method's valence band, aligned by the far atoms with no charge correction. They're among the ten bands on either side of the last filled one, less those that spread over the cell. Without spin or spin–orbit coupling each holds two electrons. HSE06's solid reservoirs have r²SCAN+rVV10's cells, which are scaled to its own minimum unless they hold layers, chains or molecules. In a limit that is rich in one of the host's elements, the monolayer sets the other's, and no further compound is considered. A method in which the monolayer is unstable against its elements has no such limits. Heights count from the bent sheet, and nearest atoms are in Å from the defect's middle, with z along the normal. Moments are Hirshfeld's. A small v is a vacancy.", "notes": ["In r²SCAN+rVV10 the level to the charge +2 lies well inside the valence band, and isn't listed.", "In HSE06 the level to the charge -2 lies well inside the conduction band, and isn't listed."], "host_values": {"lattice_constants_Å": {"HSE06": [3.512], "r²SCAN+rVV10": [3.54], "rev-vdW-DF2": [3.538]}, "bonds_in_HSE06_Å": {"Mo–Te": [2.7]}, "band_gap_eV": {"HSE06": 1.57, "screened hybrid": 1.9, "r²SCAN+rVV10": 1.17, "rev-vdW-DF2": 1.11, "r²SCAN+rVV10 with spin–orbit coupling": 1.04, "G₀W₀ from r²SCAN, on HSE06's structure": 1.67}, "valence_band_from_the_vacuum_eV": {"HSE06": -5.22, "screened hybrid": -5.4, "r²SCAN+rVV10": -5.08, "rev-vdW-DF2": -5.08, "r²SCAN+rVV10 with spin–orbit coupling": -4.95}, "static_screening_length_in_r²SCAN+rVV10_Å": 67.6, "carriers_trapped_by_the_perfect_sheet": {"about": "In the same cells and methods, the sheet with no defect was searched for a pair of holes or of electrons that traps itself, from joined atoms and broken bonds, and in HSE06 for a single carrier, from a few distortions. A positive depth means that they are lower trapped than in the band, and a negative one that the state is metastable. No barrier to trapping was calculated, and none of this was checked against a measurement.", "states": [{"carriers": "an electron", "structure_in_HSE06": "No bond is made or broken. The largest moment is 0.78 μB, on Mo.", "transition": "(0/-1)", "below_the_conduction_band_eV": {"HSE06": -0.06, "screened hybrid": 0.02}}, {"carriers": "two electrons", "structure_in_HSE06": "No bond is made or broken. The largest moment is 0.80 μB, on Mo.", "transition": "(0/-2)", "below_the_conduction_band_eV": {"HSE06": -0.33, "screened hybrid": -0.24}}]}, "formation_energy_eV_per_formula_unit": {"HSE06": -1.0, "r²SCAN+rVV10": -0.66, "rev-vdW-DF2": -0.53}}, "formation_energy_when_neutral_eV": {"from fcc Cu and solid Te (P3_121)": {"HSE06": 2.7, "r²SCAN+rVV10": 3.0, "rev-vdW-DF2": 2.7}, "on the two limits": "They are lower bounds, since a guest's own compounds with the host's elements may form first, which can raise them by several eV.", "Mo-rich, with Cu from fcc Cu": {"HSE06": 2.2, "r²SCAN+rVV10": 2.67, "rev-vdW-DF2": 2.44}, "Te-rich, with Cu from fcc Cu": {"HSE06": 2.7, "r²SCAN+rVV10": 3.0, "rev-vdW-DF2": 2.7}}, "charge_with_the_Fermi_level_at_mid_gap": {"HSE06": "0", "screened hybrid": "0", "r²SCAN+rVV10": "0", "rev-vdW-DF2": "0"}, "charges_stable_within_the_gap": {"HSE06": [1, 0, -1], "screened hybrid": [1, 0, -1]}, "charge_transition_levels": [{"transition": "(+1/0)", "from_the_vacuum_eV": {"HSE06": -4.88, "screened hybrid": -4.84, "r²SCAN+rVV10": -4.9, "rev-vdW-DF2": -4.85, "r²SCAN+rVV10 with spin–orbit coupling": -4.88}, "above_the_valence_band_eV": {"HSE06": 0.34, "screened hybrid": 0.55, "r²SCAN+rVV10": 0.18, "rev-vdW-DF2": 0.23, "r²SCAN+rVV10 with spin–orbit coupling": 0.07}, "below_the_conduction_band_eV": {"HSE06": 1.23, "screened hybrid": 1.35, "r²SCAN+rVV10": 1.0, "rev-vdW-DF2": 0.88, "r²SCAN+rVV10 with spin–orbit coupling": 0.97}}, {"transition": "(0/-1)", "from_the_vacuum_eV": {"HSE06": -4.26, "screened hybrid": -4.2, "r²SCAN+rVV10": -4.25, "rev-vdW-DF2": -4.17, "r²SCAN+rVV10 with spin–orbit coupling": -4.23}, "above_the_valence_band_eV": {"HSE06": 0.96, "screened hybrid": 1.2, "r²SCAN+rVV10": 0.83, "rev-vdW-DF2": 0.91, "r²SCAN+rVV10 with spin–orbit coupling": 0.72}, "below_the_conduction_band_eV": {"HSE06": 0.61, "screened hybrid": 0.71, "r²SCAN+rVV10": 0.34, "rev-vdW-DF2": 0.2, "r²SCAN+rVV10 with spin–orbit coupling": 0.32}}], "agreement_of_the_methods": "HSE06, r²SCAN+rVV10 and rev-vdW-DF2 agree on the sign of the formation energy from the elements, and span 0.30 eV, or 10% of the largest. HSE06, screened hybrid, r²SCAN+rVV10 and rev-vdW-DF2 agree on its charge at mid-gap. From the vacuum, the 4 functionals' (+1/0) levels span 0.06 eV, or 4% of HSE06's gap. From the vacuum, the 4 functionals' (0/-1) levels span 0.09 eV, or 6% of HSE06's gap.", "states": [{"charge": 1, "method": "HSE06", "net_spin_μB": 0, "structure": "One Cu lies 0.05 Å inwards from a site of Te, with 3 Mo at 2.65 Å.", "Bader_charges_e": ["Cu -0.02"], "one_electron_levels_in_the_gap_eV": {"HSE06": ["1.00 (×2): empty, 63% on Mo, 27% on Te, 10% on Cu"], "r²SCAN+rVV10 with spin–orbit coupling": ["0.47 (×4): empty"]}, "charge_correction_eV": 0.66, "nearest_atoms": ["Cu 0.00 0.00 1.66", "Mo 0.00 -1.95 -0.13", "Mo 1.69 0.99 -0.13", "Mo -1.70 0.99 -0.12", "Te 1.70 -2.94 1.73", "Te 3.40 0.01 1.73", "Te -1.71 -2.95 1.73", "Te -3.41 0.01 1.73", "Te -1.71 2.96 1.73", "Te 1.70 2.96 1.73", "Te 0.00 0.01 -1.95"], "next_states_found": [{"higher_by_eV": {"HSE06": 0.41}, "net_spin_μB": 2, "structure": "One Cu lies 0.18 Å inwards and 0.12 Å sideways from a site of Te, with 3 Mo at 2.63 (×2) and 2.65 Å."}]}, {"charge": 0, "method": "HSE06", "net_spin_μB": 1, "structure": "One Cu lies 0.14 Å inwards and 0.11 Å sideways from a site of Te, with 3 Mo at 2.62 (×2) and 2.64 Å.", "largest_moments_μB": ["Mo 0.64", "Mo 0.64", "Mo -0.21", "Mo -0.19", "Cu 0.08", "Mo -0.06", "Mo -0.06"], "Bader_charges_e": ["Cu -0.04"], "one_electron_levels_in_the_gap_eV": {"HSE06": ["0.23: up, filled, 60% on Mo, 31% on Te, 9% on Cu", "1.13: up, empty, 65% on Mo, 25% on Te, 10% on Cu", "1.23: down, empty, 64% on Mo, 26% on Te, 11% on Cu", "1.38: down, empty, 62% on Mo, 28% on Te, 10% on Cu"], "r²SCAN+rVV10 with spin–orbit coupling": ["0.20: filled", "0.62: empty", "0.72: empty", "0.79: empty"]}, "nearest_atoms": ["Cu 0.00 0.00 1.57", "Mo 0.15 -1.98 -0.14", "Mo -1.64 1.13 -0.14", "Mo 1.77 1.02 -0.10", "Te -1.60 -2.91 1.71", "Te -3.32 0.07 1.71", "Te 1.78 3.01 1.73", "Te 3.50 0.04 1.73", "Te -1.62 3.04 1.75", "Te 1.82 -2.92 1.75", "Te 0.07 0.04 -1.92"], "next_states_found": [{"higher_by_eV": {"HSE06": 0.45}, "net_spin_μB": 3, "structure": "One Cu lies 0.26 Å inwards from a site of Te, with 3 Mo at 2.62 Å."}]}, {"charge": -1, "method": "HSE06", "net_spin_μB": 2, "structure": "One Cu lies 0.24 Å inwards from a site of Te, with 3 Mo at 2.62 Å.", "largest_moments_μB": ["Mo 0.76", "Mo 0.76", "Mo 0.76", "Mo -0.21", "Mo -0.21", "Mo -0.20", "Cu 0.17"], "Bader_charges_e": ["Cu -0.07"], "one_electron_levels_in_the_gap_eV": {"HSE06": ["0.33 (×2): up, filled, 61% on Mo, 29% on Te, 10% on Cu"], "r²SCAN+rVV10 with spin–orbit coupling": ["0.33 (×2): filled", "1.03 (×2): empty"]}, "charge_correction_eV": 0.64, "nearest_atoms": ["Cu 0.00 0.00 1.48", "Mo 0.00 -2.05 -0.14", "Mo 1.78 1.04 -0.14", "Mo -1.78 1.04 -0.14", "Te 0.00 0.01 -1.89", "Te -1.72 2.98 1.73", "Te 1.71 -2.96 1.73", "Te 3.43 0.01 1.73", "Te 1.71 2.98 1.73", "Te -3.43 0.01 1.73", "Te -1.72 -2.96 1.73"], "next_states_found": [{"higher_by_eV": {"HSE06": 0.18}, "net_spin_μB": 0, "structure": "One Cu lies 0.24 Å inwards from a site of Te, with 3 Mo at 2.59 (×2) and 2.66 Å. Its moments are opposed (a broken-symmetry state), so this isn't a true gap between multiplets."}, {"higher_by_eV": {"HSE06": 0.33}, "net_spin_μB": 0, "structure": "One Cu lies 0.24 Å inwards and 0.12 Å sideways from a site of Te, with 3 Mo at 2.58 (×2) and 2.60 Å."}]}], "lowest_neutral_shapes_of_the_search": [{"method": "r²SCAN+rVV10, roughly, in the small cell", "above_the_lowest_eV": 0.0, "net_spin_μB": 1, "structure": "One Cu lies 0.29 Å inwards and 0.19 Å sideways from a site of Te, with 3 Mo at 2.55 (×2) and 2.63 Å."}, {"method": "r²SCAN+rVV10, roughly, in the small cell", "above_the_lowest_eV": 1.81, "net_spin_μB": 1, "structure": "One Mo lies 0.08 Å from the sheet's middle plane, in a hollow, with 2 Mo at 2.64 Å and 6 Te at 2.70 (×4), 2.86 and 2.90 Å. One Cu lies 1.10 Å sideways from a site of Te, with 2 Mo at 2.53 Å and 2 Te at 2.72 Å. A site of Mo is empty, and around it Te–Te is 3.54 (×2), 3.62 (×2), 3.75 and 3.93 Å, against 3.54 and 3.59 Å in the perfect sheet. Those two sites are 2.72 Å apart."}, {"method": "r²SCAN+rVV10, roughly, in the small cell", "above_the_lowest_eV": 1.87, "net_spin_μB": 1, "structure": "One Mo lies 0.22 Å along the normal and 1.25 Å sideways from a site of Mo, with 1 Cu at 2.61 Å, 2 Mo at 2.64 and 2.74 Å and 6 Te at 2.70, 2.73 (×2), 2.97, 2.99 and 3.23 Å. From it, that site's other neighbours are 1 Te at 4.08 Å. One Cu lies 0.09 Å inwards and 0.41 Å sideways from a site of Te, with 3 Mo at 2.51 and 2.62 (×2) Å and 3 Te at 3.06, 3.17 and 3.21 Å. Those two sites are 2.72 Å apart."}], "run_times": ["r²SCAN+rVV10 single point in our DFT code (36 atoms): 14 s on 4 vCPUs (AMD EPYC).", "r²SCAN+rVV10 rough relaxations of the search, up to eight in turn, in our DFT code, 21 runs (36 atoms): 72 to 2,404 s each on 4 vCPUs (AMD EPYC, Intel Xeon).", "relaxations with a learned potential, and not DFT (36 atoms): 5 s on one shared H100.", "relaxations with the learned potential PET-MAD, and not DFT (36 atoms): 42 s on 16 vCPUs (Intel Xeon).", "r²SCAN+rVV10 single point in our DFT code, 6 runs (108 atoms): 43 to 609 s each on 16 vCPUs (AMD EPYC, Intel Xeon).", "r²SCAN+rVV10 relaxation in our DFT code, 11 runs (108 atoms): 142 to 1,479 s each on 16 vCPUs (AMD EPYC, AMD EPYC 9755, AMD EPYC 9R45, Intel Xeon, Intel Xeon 6975P-C).", "HSE06 single point in our DFT code (108 atoms): 14 s on one H100.", "HSE06 relaxation in our DFT code, 12 runs (108 atoms): 180 to 1,531 s each on 16 vCPUs (AMD EPYC, AMD EPYC 9755, Intel Xeon, Intel Xeon 6975P-C).", "HSE06 search for a lower electronic state in our DFT code, 4 runs (108 atoms): 57 to 74 s each on one H100.", "r²SCAN+rVV10 search for a lower electronic state in our DFT code, 5 runs (108 atoms): 441 to 3,546 s each on 16 vCPUs (AMD EPYC, Intel Xeon).", "screened hybrid single point in our DFT code (108 atoms): 31 s on one H200.", "screened hybrid single point with a search for a lower electronic state in our DFT code, 4 runs (108 atoms): 56 to 189 s each on one H100.", "rev-vdW-DF2 single point in our DFT code (108 atoms): 26 s on 16 vCPUs (AMD EPYC).", "rev-vdW-DF2 relaxation with a search for a lower electronic state in our DFT code, 4 runs (108 atoms): 126 to 1,275 s each on 16 vCPUs (Intel Xeon).", "r²SCAN+rVV10 spin–orbit single point in our DFT code (108 atoms): 15 s on one H200.", "r²SCAN+rVV10 spin–orbit single point with a search for a lower electronic state in our DFT code, 4 runs (108 atoms): 27 to 68 s each on one H100."]}